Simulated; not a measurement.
{"formula": "KSrCdBr5", "space_group": "C2/c", "property": "orbital make-up of the electronic states", "method": {"name": "r²SCAN+rVV10, with Löwdin's projections of the states", "program": "our DFT code", "known_error": "In our tests on 61 crystals, our DFT code and VASP agreed within 0.05 eV on a centre and 1 point on a share nine times in ten, but another choice of orbitals often changes a share by 10 to 60% of itself, and typically moves a centre by 0.1 eV, or by 0.3 for an early metal's d and 0.7 for a metal's p."}, "notes": ["Our DFT code projects the states on free atoms' orbitals, made orthogonal by Löwdin's method, and our own script averages over energy, so counts and shares are approximate.", "A shell's centre is the mean energy of the middle 80% of its filled states, over all its element's atoms, and its marks are the means around their 10% and 90% points. Its count includes its share of the bonds, so a formally empty shell has one too.", "In our tests against measurement (in arXiv:1505.05245 and arXiv:2007.11150), r²SCAN put the d states of Zn and Cd 1.6 to 3.2 eV too high.", "Energies are from the valence-band top, and states are counted down to −17 eV. A shell may have gaps between its marks, so its centre is a mean and needn't be a level. Weight in a distant band can pull a mark far out, and the centre too.", "The shares of the highest filled and the lowest empty state are means over any states that are degenerate with them. Those within 0.3 eV can differ, since a flatter band nearby can outweigh that state.", "The empty d shell of Sr is projected on for the shares, and not for the counts.", "The d shell of Sr is wide enough to take in part of the neighbours' states, so its weight in the filled states can be too high.", "These states are calculated without spin–orbit coupling, which would split Br 4p.", "The remaining notes are on the crystal's structure and ground state.", "The gap of a halide in r²SCAN+rVV10 is typically 25 to 35% too narrow, by our tests."], "caution": "Some of these results are doubtful; see the notes after them.", "structure": {"cell": {"a": 9.532, "b": 12.845, "c": 10.424, "beta": 112.5}, "sites": [["K", "4e", 0, 0.3546, 0.25], ["Sr", "4a", 0, 0, 0], ["Cd", "4e", 0, 0.6803, 0.25], ["Br", "4e", 0, 0.1048, 0.25], ["Br", "8f", 0.1399, 0.2082, 0.6283], ["Br", "8f", 0.1709, 0.4398, 0.9534]], "relaxed_in": "r²SCAN+rVV10", "starting_structure": "a calculated one from the Alexandria database"}, "values": {"filled_shells": {"K 3p": {"electrons_per_atom": 6.0, "centre_eV": -11.92, "lower_mark_eV": -12.0, "upper_mark_eV": -11.9}, "Cd 4d": {"electrons_per_atom": 10.0, "centre_eV": -6.97, "lower_mark_eV": -7.0, "upper_mark_eV": -6.8}, "Br 4p": {"electrons_per_atom": 5.7, "centre_eV": -1.04, "lower_mark_eV": -2.2, "upper_mark_eV": -0.3}}, "shares_within_0.3_eV_of_the_valence_band_top_percent": {"Br 4p": 96, "Sr 4d": 2, "Cd 4d": 1, "the rest": 1}, "shares_within_0.3_eV_of_the_conduction_band_bottom_percent": {"Br 4p": 15, "Sr 4d": 4, "the rest": 81}, "shares_of_the_highest_filled_state_percent": {"Br 4p": 99, "Cd 4d": 1, "the rest": 1}, "shares_of_the_lowest_empty_state_percent": {"Br 4p": 12, "Sr 4d": 3, "the rest": 85}}, "ground_state": {"method": "r²SCAN+rVV10", "program": "our DFT code", "energy_above_hull_meV_per_atom": 81, "magnetic_order": "none"}, "notes_on_the_results": {"notes": ["The highest energy at which K 3p holds most of the states is −11.85 eV, and the next band begins 4.80 eV above that.", "The rest of the states lies in shells that aren't named, such as most elements' outer s, or in no orbital, as between the atoms. At the conduction-band bottom it is so large that the named shells are a poor description. Most metals' empty p shells aren't projected on, so their neighbours' counts and shares take in part of that weight."]}, "run_times": {"this_property": ["Our DFT code, r²SCAN+rVV10 single point with density of states, 2 runs (16 atoms, 48 k-points, 384-point k-mesh for the density of states): 53 to 54 s each on 16 vCPUs (Intel Xeon).", "Of these, the runs added for the analysis of the shells (methods run: r²SCAN+rVV10) used 14 vCPU-minutes.", "Of these, the runs added for the analysis of the band edges (methods run: r²SCAN+rVV10) used 14 vCPU-minutes.", "A calculation may also rest on runs that weren't added for it."]}}